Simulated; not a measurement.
{"formula": "SmScO3", "space_group": "Pnma", "property": "relaxed structure and ground state", "method": {"name": "optB88-vdW", "program": "VASP 6.6.1", "in_general": "The crystal is relaxed with density functional theory in VASP, a plane-wave PAW code, using optB88-vdW, a nonlocal van der Waals functional, with spin. DFT starts from a learned potential's guess (PET-MAD or PET-OMat) where that lies near the starting structure, and from the starting structure too where the guess goes far. A few collinear magnetic orders are tried wherever a moment survives, and the relaxation keeps the starting symmetry unless such an order lowers it. All this is at 0 K, for perfectly ordered crystals, without zero-point energy, spin–orbit coupling or a Hubbard U. VASP gives the energies, forces and stresses, and our own optimiser moves the atoms and the cell, with the stress corrected for the finite cutoff.", "caveats": ["Holding 4f in the core can leave false steps in formation energy against La and Lu, which keep it in the valence. We haven't measured them in optB88-vdW. A frozen 4f shell overstates the lanthanides' contraction. In our r²SCAN tests against measured cells, insulators' volumes were typically 2% too large with Pr or Nd and 1 to 2% too small with Dy to Tm, against 0.5% too large with Y, La or Lu.", "Our PAW files hold the 4f electrons of Sm in the core, as those of a trivalent ion, so its 4f moments and levels are left out unless a method treats that shell by name."]}, "notes": ["Sm is calculated as trivalent, with its 4f electrons held in the core, so their moment and levels are left out.", "Holding 4f in the core can leave false steps in formation energy against La and Lu, which keep it in the valence. We haven't measured them in optB88-vdW. A frozen 4f shell overstates the lanthanides' contraction. In our r²SCAN tests against measured cells, insulators' volumes were typically 2% too large with Pr or Nd and 1 to 2% too small with Dy to Tm, against 0.5% too large with Y, La or Lu."], "values": {"volume_Å3_per_atom": 12.79, "density_g_per_cm3": 6.32, "formation_energy_eV_per_atom": -3.82, "band_gap_eV": 4.41, "least_direct_gap_eV": 4.41, "magnetic_order_without_4f_moments": "none"}, "structure": {"cell": {"a": 5.795, "b": 7.981, "c": 5.529}, "sites": [["Sm", "4c", 0.0606, 0.25, 0.483], ["Sc", "4a", 0, 0, 0], ["O", "4c", 0.4547, 0.25, 0.6161], ["O", "8d", 0.197, 0.5607, 0.6948]], "relaxed_in": "optB88-vdW", "starting_structure": "a measured one from the Crystallography Open Database", "before_relaxation": {"space_group": "Pnma", "cell": {"a": 5.762, "b": 7.967, "c": 5.534}, "sites": [["Sm", "4c", 0.0569, 0.25, 0.4854], ["Sc", "4a", 0, 0, 0], ["O", "4c", 0.4512, 0.25, 0.6118], ["O", "8d", 0.1944, 0.5606, 0.6986]]}}, "measured": ["Measured at an unlisted temperature: a = 5.762 Å, b = 7.967 Å and c = 5.534 Å (Liferovich and Mitchell, Journal of Solid State Chemistry 177, 2188, 2004; COD 1532830). The relaxed volume is 0.7% larger. In the measured cell, the relaxed fractional coordinates put every atom within 0.04 Å of its measured place."], "notes_on_the_results": {"notes": ["Relaxed SmScO₃: space group Pnma, 20 atoms in the primitive cell, 12.79 Å³ per atom, 6.32 g/cm³", "Neighbours: Sm has 8 O at 2.30 to 2.85 Å [1 more O at 3.37 Å]. Sc has 6 O (2 at 2.09, 2 at 2.11 and 2 at 2.12 Å) [ScO₆ octahedron]. O1 has 2 Sc at 2.11 Å and 2 Sm at 2.30 and 2.40 Å. O2 has 2 Sc at 2.09 and 2.12 Å (144° apart) and 3 Sm (1 at 2.34, 1 at 2.61 and 1 at 2.85 Å). The shortest Sm–Sc distance is 3.24 Å, Sm–Sm 3.88 Å and Sc–Sc 3.99 Å.", "Formation energy: −3.820 eV per atom, from rhombohedral Sm (space group R-3m), hcp Sc (space group P6_3/mmc) and O₂ molecules.", "Magnetism: no moments survive from a start with parallel spins. Sm's 4f moment is left out, since its 4f electrons are held in the core.", "Band gap (optB88-vdW): 4.41 eV, direct, at Γ."]}, "run_times": {"this_calculation": ["VASP, optB88-vdW single point, 2 runs (20 atoms): 70 s (24 k-points, spin-polarised, light settings) and 89 s (90 k-points) on 32 vCPUs (Intel Xeon).", "The learned potential PET-OMat, finite-difference Hessian to precondition DFT's relaxation (20 atoms): 11 s on 4 vCPUs (Intel Xeon).", "VASP, optB88-vdW relaxation (20 atoms, 24 k-points, 3 steps): 2.2 min on 32 vCPUs (Intel Xeon).", "VASP, optB88-vdW single point with band energies (20 atoms, 36 k-points, bands at 76 k-points): 3.6 min on 32 vCPUs (AMD EPYC).", "Together these used 4.5 vCPU-hours."]}}